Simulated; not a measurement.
{"formula": "K5Eu2Si4O13F", "space_group": "P2_1/m", "property": "magnetic ordering temperature, exchange couplings and magnons", "method": {"name": "r²SCAN+U (U = 5.4 eV on Eu) linear response, with a classical Monte Carlo", "program": "The DFT code and UppASD 6.0.2", "known_error": "Our tests had too few crystals with such spins to give its error."}, "notes": ["These values belong to the calculated collinear order, which may well not be the real one, and another order would have others.", "The spins are turned slightly, with all the electrons free to relax, and the energy is mapped on E = −Σ J e·e over pairs of unit vectors, so a positive J favours parallel spins.", "The response is on a k-mesh of 24 points, with 512 empty bands and a smearing of 0.05 eV.", "The Curie–Weiss temperature is much rougher than an ordering temperature, and can have the wrong sign where couplings compete.", "With the same couplings, quantum spins S would have mean-field and Curie–Weiss temperatures (S + 1)/S times as large as these classical ones.", "The model leaves out the spins' dipolar energy, which matters where they order at a few kelvin.", "With a U the couplings and magnons may still be too strong. Classical spins order too low, which can hide that in the temperature.", "An element's sites are numbered as they come in the structure.", "The remaining notes are on the crystal's structure and ground state.", "r²SCAN puts Eu's filled 4f levels too high, which narrows the gap of a compound of divalent Eu or closes it, and its volume can be 5% too small. It also binds trivalent Eu too weakly, by about 0.6 eV for each Eu atom beyond its usual error, in our test against measurement.", "Beside the open 4f shell of trivalent Ce, Eu or Yb, the gap in r²SCAN usually opens at the 4f levels, and was 4 to 8 times too narrow in our tests on five oxides.", "r²SCAN can choose the wrong magnetic order, or give one to a crystal that really has none."], "caution": "Some of these results are doubtful; see the notes after them.", "structure": {"cell": {"a": 7.163, "b": 5.852, "c": 18.203, "beta": 92.39}, "sites": [["K", "2e", 0.0239, 0.25, 0.25], ["K", "2e", 0.2908, 0.25, 0.683], ["K", "2e", 0.299, 0.25, 0.494], ["K", "2e", 0.6293, 0.25, 0.8037], ["K", "2e", 0.768, 0.25, 0.0103], ["Eu", "2e", 0.0963, 0.25, 0.869], ["Eu", "2e", 0.8278, 0.25, 0.6091], ["Si", "2e", 0.2152, 0.25, 0.0772], ["Si", "2e", 0.4647, 0.25, 0.3257], ["Si", "2e", 0.5817, 0.25, 0.1693], ["Si", "2e", 0.8336, 0.25, 0.416], ["O", "2e", 0.1844, 0.25, 0.9883], ["O", "2e", 0.4299, 0.25, 0.2351], ["O", "2e", 0.4472, 0.25, 0.0933], ["O", "2e", 0.6922, 0.25, 0.3399], ["O", "2e", 0.7128, 0.25, 0.4894], ["O", "4f", 0.0461, 0.5187, 0.5921], ["O", "4f", 0.1295, 0.0202, 0.1126], ["O", "4f", 0.2959, 0.5198, 0.8265], ["O", "4f", 0.3791, 0.0173, 0.3557], ["F", "2e", 0.9572, 0.25, 0.7411]], "relaxed_in": "r²SCAN", "starting_structure": "a measured one from the Crystallography Open Database"}, "values": {"curie_temperature_K": null}, "ground_state": {"method": "r²SCAN", "program": "dft", "energy_above_hull_meV_per_atom": 0, "magnetic_order": "ferromagnetic", "kind_of_order_is_decided_in_this_method": false}, "notes_on_the_results": {"notes": ["None of the figures below is given as a value, since its Eu has the moment of the trivalent ion, whose real orbital moment cancels its spin, so that the real crystal may lack the model's spins on Eu.", "In this calculation it is an insulator. Its spins are Eu1 6.00 and Eu2 6.00 μB, with what they induce around them.", "The chief couplings in meV, each with the first atom's number of such neighbours: Eu1–Eu2 +0.07 (1 at 5.03 Å); Eu1–Eu1 +0.01 (2 at 5.81 Å), −0.02 (2 at 5.85 Å).", "All of one atom's couplings add up to: Eu1 +0.06, Eu2 +0.08 meV. The model fades them out between 7 and 14 Å, and each sum is of the faded ones, though the chief couplings are given whole.", "Cooled in UppASD, the model ends in a spiral with a period of about 13 Å, 0.01 meV per spin below this order. That gain is 28.3% of the cooled state's energy. In that state the Eu1–Eu1 pairs at 5.81 Å that are parallel in this order have a mean cosine of +0.20, and the Eu1–Eu1 pairs at 5.85 Å that are parallel in this order have a mean cosine of −0.92.", "In a classical Monte Carlo (UppASD) the cooled state orders at 0.06 K, against 0.38 K in mean field. That state isn't the collinear order that was calculated. Couplings from small turns may not hold so far from the calculated order, so they suggest only that turning some spins would lower it. The Curie–Weiss temperature is +0.27 K for these classical spins.", "In our tests this response put near neighbours' couplings up to about 4 meV too far in favour of the order that it started from. With couplings as weak as these, that can decide whether the order is stable, and raise its temperature and its magnons' energies and speeds.", "The remaining notes are on the crystal's structure and ground state.", "Its Eu has a moment of about 6 μB, which marks it as trivalent, or nearly so. The real trivalent ion has no moment in its ground state, since its orbital moment, which is left out here, cancels its spin. r²SCAN also puts its one empty majority-spin 4f level at or just above the Fermi level, which closes any real gap or makes it far too narrow.", "The magnetic order is undecided, since the lowest states are too close to rank with confidence."]}, "run_times": {"this_property": ["r²SCAN+U single point (50 atoms, 24 k-points, spin-polarised, light settings): 31 s on 16 vCPUs (AMD EPYC).", "r²SCAN+U single point with exchange couplings (50 atoms, 24 k-points, spin-polarised): 9.3 min on 32 vCPUs (AMD EPYC).", "UppASD, classical Heisenberg Monte Carlo temperature scan with the model's ground state (4 spins and 124 couplings per cell, supercells of some thousands of spins): 42 s on 16 vCPUs (AMD EPYC).", "Together these used 5.3 vCPU-hours."]}}